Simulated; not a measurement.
{"formula": "PdCuSn", "space_group": "I4mm", "property": "electric field gradients and quadrupole couplings", "method": {"name": "r²SCAN", "program": "our DFT code", "known_error": "In our tests on 74 crystals, 83 quadrupole couplings of various elements lay typically 10% from the measured ones, and within 25% four times in five, though small ones can be far off."}, "notes": ["The gradients are for atoms at rest. Vzz is the tensor's principal value of largest size. A coupling is the size of eQVzz/h, for the isotope's tabulated quadrupole moment Q (Stone, IAEA, INDC(NDS)-0833, 2021).", "Spin–orbit coupling is left out, which can move the gradients at and beside Sn. In our tests it moved some heavy elements' by next to nothing, and Bi's in Bi₂Se₃ by over half.", "The gradient at Pd is what is left of large parts that cancel. In our repeats of gradients over 0.3 × 10²¹ V/m² that passed our other checks, our DFT code's and VASP's sizes differed by over a quarter at 3 of 36 sites of Pd and 12 of 55 of Pt."], "caution": "Some of these results are doubtful; see the notes after them.", "structure": {"cell": {"a": 3.412, "c": 8.282}, "sites": [["Pd", "2a", 0, 0, 0], ["Cu", "2a", 0, 0, 0.3421], ["Sn", "2a", 0, 0, 0.6702]], "relaxed_in": "r²SCAN", "starting_structure": "a calculated one from the Alexandria database"}, "values": {"sites": {"Pd": {"Vzz_1e21_V_per_m2": -4.13, "asymmetry": 0.0, "isotope": "105Pd", "quadrupole_coupling_size_MHz": 65.9, "highest_NQR_line_MHz": 19.8}, "Cu": {"Vzz_1e21_V_per_m2": -0.88, "asymmetry": 0.0, "Vzz_axis": "along c (along its bonds to Pd and Sn)", "isotope": "63Cu", "quadrupole_coupling_size_MHz": 4.65, "highest_NQR_line_MHz": 2.33}, "Sn": {"Vzz_1e21_V_per_m2": -13.4, "asymmetry": 0.0}}}, "ground_state": {"method": "r²SCAN", "program": "our DFT code", "energy_above_hull_meV_per_atom": 113, "magnetic_order": "none"}, "notes_on_the_results": {"notes": ["By Löwdin's projections, Cu's d orbitals hold 9.78 electrons, and dxy + dx²−y² − (dxz + dyz)/2 − dz² is +0.02, with z along the axis of Vzz. These counts move charge from anions to cations, so they compare only between sites with like neighbours, and to about 0.03 electron. A positive imbalance makes Vzz more positive, but uneven p orbitals, which aren't counted, often outweigh it.", "At Pd and Sn, a coarser mesh of k-points may change the gradient by up to a quarter, or by 0.04 × 10²¹ V/m² where it is small."]}, "run_times": {"this_property": ["Our DFT code, r²SCAN single point with electric field gradients (3 atoms, 21,952 k-points): 45 s on 16 vCPUs (Intel Xeon).", "Our DFT code, r²SCAN single point with electric field gradients (3 atoms, 9,000 k-points): 53 s on 4 vCPUs (Intel Xeon).", "Our DFT code, r²SCAN single point (3 atoms, 4,608 k-points): 37 s on 4 vCPUs (Intel Xeon).", "Together these used 18 vCPU-minutes."]}}